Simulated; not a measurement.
{"formula": "BeO", "space_group": "P6_3mc", "property": "a dopant's or impurity's charge states, levels and formation energy", "of": {"defect": "Ni on Be's site"}, "series": ["Guests on Be's site in BeO (P6_3mc)", "Ni on Be's site in different crystals"], "results": {"r²SCAN": {"method": {"name": "r²SCAN supercell at one k-point, searched from several starting structures in PBEsol, corrected for its size, and set against HSE06's band edges, with the energies of the states that are stable or nearly so from a larger supercell of 224 atoms", "program": "VASP 6.6.1 for the supercells and the alignment of the band edges, and our DFT code for the host's permittivities, gap in HSE06 and competing phases, with our own scripts for the search, the relaxations and the size correction", "known_error": "As it's run here, against 45 measured levels of 3d metals on a site (19 in Si or Ge), this method was 0.21 eV off on average, or 17% of the gap (101% at worst), and mostly too high, where guessing mid-gap is 24% off. Any that it didn't find in the gap (8) count as at its edge. That missed our pass mark, since it often mistook the change from one guest to another. As it's run here, 30 levels of 3d metals were 0.19 eV from measured ones on average, or 22% of their mean depth, and mostly too high. Any that it didn't find in the gap (1) count as at its edge. The tests of the method as it's run here weren't blind: the calculation, and our rules for which values count, were refined after results on those cases had been seen, though nothing was fitted to them. With earlier builds and no larger supercell, a blind test passed our mark on 28 levels of Ti to Cu, nearly all in tetrahedral semiconductors, whose depths were 0.18 eV from measured ones on average (21% of the mean depth), though both in gaps of over 3.5 eV were 0.8 eV too high. Formation energies were checked only for 8 interstitial 3d metals in Si, and were 0.43 eV (16%) from measured ones on average, and mostly too low.", "formation_energies": "They are VASP's, all lowered by 0.11 eV, which is our DFT code's difference from it on single points at a charge of 0, each with its own elements. That is because VASP's PAW files here are lighter."}, "values": {"host_band_gap_in_HSE06_eV": 9.56, "stable_charges": [2, 1, 0, -1, -2], "transition_levels": [{"charges": "+2/+1", "above_valence_band_eV": 0.34, "below_conduction_band_eV": 9.22}, {"charges": "+1/0", "above_valence_band_eV": 2.45, "below_conduction_band_eV": 7.11}, {"charges": "0/-1", "above_valence_band_eV": 5.73, "below_conduction_band_eV": 3.84}, {"charges": "-1/-2", "above_valence_band_eV": 7.82, "below_conduction_band_eV": 1.75}], "formation_energy_with_fermi_level_at_valence_band_top_eV": {"+2": -0.93, "+1": -0.59, "0": 1.86, "-1": 7.59, "-2": 15.41}, "formation_energy_with_fermi_level_in_mid_gap_eV": 1.86, "growth_for_these_energies": {"favours_the_defect": "most", "chemical_potentials_from_elements_at_0_K_eV": {"Ni": -1.31, "Be": -4.85}, "in_equilibrium_with": ["solid NiO from the Materials Project"]}, "unpaired_electrons": {"+2": 2, "+1": 3, "0": 2, "-1": 1, "-2": 0}, "capture_of_a_carrier": {"charge_before": -1, "captures": "hole", "zero_phonon_line_eV": 5.73, "relaxation_energy_eV": 1.06, "mean_phonon_energy_meV": 106, "huang_rhys_factor": 10.0, "classical_barrier_to_nonradiative_capture_eV": 5.13, "emission_peak_if_radiative_eV": 4.67, "emission_width_at_300_K_eV": 0.8}}, "bader_charges": {"method": "Bader's partition of r²SCAN's density in our DFT code, on VASP's structures and spins, in units of e. They are usually much smaller than formal charges.", "by_the_cell's_charge": {"+2": {"guest": 1.54, "atom_that_it_replaces": 1.76, "nearest_neighbours": [{"element": "O", "count": 5, "mean_charge": -1.4, "in_the_perfect_crystal": -1.76}]}, "+1": {"guest": 1.5, "atom_that_it_replaces": 1.76, "nearest_neighbours": [{"element": "O", "count": 4, "mean_charge": -1.5, "in_the_perfect_crystal": -1.76}]}, "0": {"guest": 1.24, "atom_that_it_replaces": 1.76, "nearest_neighbours": [{"element": "O", "count": 4, "mean_charge": -1.63, "in_the_perfect_crystal": -1.76}]}, "−1": {"guest": 0.68, "atom_that_it_replaces": 1.76, "nearest_neighbours": [{"element": "O", "count": 4, "mean_charge": -1.69, "in_the_perfect_crystal": -1.76}]}, "−2": {"guest": 0.02, "atom_that_it_replaces": 1.76, "nearest_neighbours": [{"element": "Be", "count": 1, "mean_charge": 1.74, "in_the_perfect_crystal": 1.76}, {"element": "O", "count": 4, "mean_charge": -1.71, "in_the_perfect_crystal": -1.76}]}}}, "second_code": {"method": "Our DFT code repeated the stable states in r²SCAN as single points on VASP's structures and spins, with its own PAW files and its own energies of the elements. It then searched each for a lower electronic state, with the spin free and the atoms held. The structures, the band edges, any change in a larger supercell and any hydrogen-like estimate are taken from the first calculation, so those aren't checked.", "levels_above_valence_band": {"(+2/+1)": {"VASP_eV": 0.34, "dft_eV": 0.34, "difference_as_percent_of_the_gap": 0.0}, "(+1/0)": {"VASP_eV": 2.45, "dft_eV": 2.47, "difference_as_percent_of_the_gap": 0.2}, "(0/−1)": {"VASP_eV": 5.73, "dft_eV": 5.78, "difference_as_percent_of_the_gap": 0.5}, "(−1/−2)": {"VASP_eV": 7.82, "dft_eV": 7.87, "difference_as_percent_of_the_gap": 0.5}}, "formation_energy_from_the_elements_in_mid_gap": {"VASP_eV": 5.51, "dft_eV": 5.4, "difference_as_percent": -2.0}, "search_by_charge": {"+2": "It found no state more than 0.05 eV lower.", "+1": "It found no state more than 0.05 eV lower.", "0": "It found no state more than 0.05 eV lower.", "−1": "It found no state more than 0.05 eV lower.", "−2": "It found no state more than 0.05 eV lower."}}, "g0w0": {"method": "Our DFT code ran G₀W₀ from r²SCAN, without spin–orbit coupling, on the host's own cell, with a k-mesh of 5×5×3, and on the defect's closed shells, with the supercell's 104 sites and one k-point. A closed shell's quasiparticle gives the level with the atoms held, and our own code corrects that for the cell's size, taking its charge as a point. VASP's energy of the relaxation that follows is added where an electron leaves, and subtracted where one arrives. A level that takes several electrons at once is the mean of its steps. These levels weren't converged in the cell's size or checked against measurements, and a d or f level can depend strongly on the functional from which G₀W₀ starts.", "host's_gap_eV": 11.27, "levels": {"(−1/−2)": {"r²SCAN's_level_as_percent_of_HSE06's_gap": 82, "G₀W₀'s_level_above_its_valence_band_eV": 9.02, "as_percent_of_its_gap": 80, "steps": [{"from_charge": -2, "to_charge": -1, "G₀W₀'s_level_with_the_atoms_held_eV": 7.39, "r²SCAN's_relaxation_energy_eV": 1.7, "change_in_a_larger_supercell_eV": -0.07}]}}}}, "HSE06": {"method": {"name": "HSE06 supercell at one k-point, with the atoms relaxed from where r²SCAN left them after a search in PBEsol, and also from where the other hybrid did, and corrected for its size, with r²SCAN's changes of energy in a larger supercell of 224 atoms", "program": "Our DFT code, after the semilocal runs in VASP 6.6.1, with our own scripts for the search, the relaxations and the size correction", "known_error": "As it's run here, against 45 measured levels of 3d metals on a site (19 in Si or Ge), this method was 0.18 eV off on average, or 16% of the gap (101% at worst), where guessing mid-gap is 24% off. Any that it didn't find in the gap (7) count as at its edge. That missed our pass mark, since it often mistook the change from one guest to another. As it's run here, 30 levels of 3d metals were 0.18 eV from measured ones on average, or 21% of their mean depth. Any that it didn't find in the gap (5) count as at its edge. The tests of the method as it's run here weren't blind: the calculation, and our rules for which values count, were refined after results on those cases had been seen, though nothing was fitted to them."}, "values": {"host_band_gap_eV": 9.56, "stable_charges": [1, 0, -1, -2], "transition_levels": [{"charges": "+1/0", "above_valence_band_eV": 1.99, "below_conduction_band_eV": 7.57}, {"charges": "0/-1", "above_valence_band_eV": 5.63, "below_conduction_band_eV": 3.93}, {"charges": "-1/-2", "above_valence_band_eV": 8.23, "below_conduction_band_eV": 1.34}], "capture_of_a_carrier": {"charge_before": -1, "captures": "hole", "zero_phonon_line_eV": 5.63, "relaxation_energy_eV": 1.03, "mean_phonon_energy_meV": 111, "huang_rhys_factor": 9.3, "classical_barrier_to_nonradiative_capture_eV": 5.12, "emission_peak_if_radiative_eV": 4.6, "emission_width_at_300_K_eV": 0.81}}}, "DD-RSH-CAM": {"method": {"name": "DD-RSH-CAM supercell at one k-point, with the atoms relaxed from where r²SCAN left them after a search in PBEsol, and also from where the other hybrid did, and corrected for its size, with r²SCAN's changes of energy in a larger supercell of 224 atoms", "program": "Our DFT code, after the semilocal runs in VASP 6.6.1, with our own scripts for the search, the relaxations and the size correction", "known_error": "As it's run here, against 42 measured levels of 3d metals on a site (19 in Si or Ge), this method was 0.23 eV off on average, or 19% of the gap (89% at worst), where guessing mid-gap is 24% off. Any that it didn't find in the gap (7) count as at its edge. That missed our pass mark, since it often mistook the change from one guest to another. It gave no value for 3 more. As it's run here, 27 levels of 3d metals were 0.44 eV from measured ones on average, or 51% of their mean depth. We count that as a miss. Any that it didn't find in the gap (7) count as at its edge. It gave no value for 3 more, which may be the harder ones. The tests of the method as it's run here weren't blind: the calculation, and our rules for which values count, were refined after results on those cases had been seen, though nothing was fitted to them."}, "values": {"host_band_gap_eV": 11.66, "stable_charges": [2, 1, 0, -1, -2], "transition_levels": [{"charges": "+2/+1", "above_valence_band_eV": 0.8, "below_conduction_band_eV": 10.87}, {"charges": "+1/0", "above_valence_band_eV": 3.07, "below_conduction_band_eV": 8.59}, {"charges": "0/-1", "above_valence_band_eV": 8.22, "below_conduction_band_eV": 3.44}, {"charges": "-1/-2", "above_valence_band_eV": 10.84, "below_conduction_band_eV": 0.82}], "capture_of_a_carrier": {"charge_before": -1, "captures": "hole", "zero_phonon_line_eV": 8.22, "relaxation_energy_eV": 1.11, "mean_phonon_energy_meV": 112, "huang_rhys_factor": 9.9, "classical_barrier_to_nonradiative_capture_eV": 11.42, "emission_peak_if_radiative_eV": 7.11, "emission_width_at_300_K_eV": 0.84}}}}, "agreement": "The functionals r²SCAN, HSE06 and DD-RSH-CAM agree that this defect can turn positive (a donor level) or negative (an acceptor level), but not on its charges: in r²SCAN and DD-RSH-CAM it is stable at a charge of +2, +1, 0, −1 and −2; in HSE06 at +1, 0, −1 and −2. A level counts here however deep it is, and needn't dope the crystal. Of the levels that can be compared, (0/−1) differs most: r²SCAN, HSE06 and DD-RSH-CAM put it 60%, 59% and 70% of the way up their gaps, and differ by 11% of the gap. These results aren't independent: the hybrids start from r²SCAN's structures and spins, or from each other's, and try no other charge, and r²SCAN takes HSE06's band edges. At a charge of +2 the two hybrids ended in different structures. Each tried the other's only where its notes say so, and no value of r²SCAN's comes from either.", "formation_energy_from_the_elements_in_mid_gap": {"about": "The guest comes from its element at 0 K, and any atom that it replaces returns to its own, so no compound limits their chemical potentials. The Fermi level is in the middle of HSE06's gap, and each method has its own lowest charge there. The elements have r²SCAN's structures and magnetic orders in each method, but for weak moments and moves worth under 0.05 eV, and any change that r²SCAN found in a larger supercell is added in each. Unless it's noted otherwise, the r²SCAN and rev-vdW-DF2 values are VASP's, shifted by our DFT code's difference from it on single points in r²SCAN. The HSE06 value comes from the same code and supercells as its levels, with no dispersion forces. The rev-vdW-DF2 value comes from single points in VASP on r²SCAN's structures and spins, at each charge within 0.5 eV of the lowest in r²SCAN. HSE06's and rev-vdW-DF2's formation energies haven't been checked against measurements. HSE06's value rests on elemental Ni, and a hybrid is poorly suited to a magnetic metal.", "r²SCAN": {"program": "VASP, shifted towards our DFT code", "charge": 0, "energy_eV": 5.4}, "HSE06": {"program": "our DFT code", "charge": 0, "energy_eV": 4.53, "by_charge_with_fermi_level_at_valence_band_top_eV": {"+1": 2.54, "0": 4.53, "−1": 10.16, "−2": 18.39}}, "rev-vdW-DF2": {"program": "VASP, shifted towards our DFT code", "charge": 0, "energy_eV": 6.27}, "agreement": {"on_the_sign": "they agree", "spread_eV": 1.74, "spread_as_percent_of_the_mean_size": 32}}, "explaining_quantities": {"about": "These are for the first supercell, and the charges that came out stable, except those whose energy is only an estimate. Each functional relaxes from the last one's structure, and stops once it's predicted to gain under 8 meV more (16 in r²SCAN, after its first step), so distances may be a few hundredths of an Å off its own minimum, or still the last one's. One k-point can split bonds that should be equal, by as much as 6% for a soft centre in a narrow gap, and so a splitting of that size doesn't show a real distortion. A guest's move off its site may be false too. Orbitals are Kohn–Sham ones at the supercell's one k-point, which misses the band edges, and count from that functional's own valence-band top with no correction for the cell's charge, so they aren't transition levels. The nearest atoms needn't all be bonded.", "host_band_edges_on_r²SCAN's_structure_with_the_mean_potentials_aligned": {"r²SCAN": {"valence_band_top_eV": 0.0, "conduction_band_bottom_eV": 8.57}, "HSE06": {"valence_band_top_eV": -0.89, "conduction_band_bottom_eV": 8.67}}, "host_static_permittivity_in_r²SCAN_principal_values": [6.7, 6.7, 7.5], "r²SCAN": {"moments_and_shares": "within VASP's atomic spheres", "nearest_atoms_of_the_replaced_atom_Å": {"O": [1.64, 1.64, 1.64, 1.65]}, "by_charge": {"+2": {"nearest_atoms_Å": {"O": [1.8, 1.8, 1.8, 1.86, 1.94]}, "guest_off_its_site_Å": 0.27, "largest_move_of_a_host_atom_Å": 0.51, "the_cell's_moment_μB": 2, "moment_on_the_guest_μB": 1.22, "highest_filled_orbital": {"eV": -0.23, "percent_on_the_guest": 4}, "lowest_empty_orbital": {"eV": 0.9, "percent_on_the_guest": 46}}, "+1": {"nearest_atoms_Å": {"O": [1.8, 1.8, 1.8, 1.83]}, "guest_off_its_site_Å": 0.05, "largest_move_of_a_host_atom_Å": 0.18, "the_cell's_moment_μB": 3, "moment_on_the_guest_μB": 1.96, "highest_filled_orbital": {"eV": -0.17, "percent_on_the_guest": 9}, "lowest_empty_orbital": {"eV": 1.85, "percent_on_the_guest": 70}}, "0": {"nearest_atoms_Å": {"O": [1.87, 1.87, 1.89, 1.91]}, "guest_off_its_site_Å": 0.12, "largest_move_of_a_host_atom_Å": 0.29, "the_cell's_moment_μB": 2, "moment_on_the_guest_μB": 1.65, "highest_filled_orbital": {"eV": 2.06, "percent_on_the_guest": 75}, "lowest_empty_orbital": {"eV": 3.96, "percent_on_the_guest": 86}}, "-1": {"nearest_atoms_Å": {"O": [1.93, 1.94, 1.95, 1.96]}, "guest_off_its_site_Å": 0.03, "largest_move_of_a_host_atom_Å": 0.33, "the_cell's_moment_μB": 1, "moment_on_the_guest_μB": 0.93, "highest_filled_orbital": {"eV": 5.21, "percent_on_the_guest": 91}, "lowest_empty_orbital": {"eV": 6.37, "percent_on_the_guest": 91}}, "-2": {"nearest_atoms_Å": {"O": [1.85, 1.86, 2.14, 2.15], "Be": [2.16]}, "guest_off_its_site_Å": 0.42, "largest_move_of_a_host_atom_Å": 0.44, "the_cell's_moment_μB": 0, "highest_filled_orbital": {"eV": 5.59, "percent_on_the_guest": 91}, "lowest_empty_orbital": {"eV": 9.07, "percent_on_the_guest": 21}}}}, "HSE06": {"moments_and_shares": "Hirshfeld's and Voronoi's, in our DFT code", "nearest_atoms_of_the_replaced_atom_Å": {"O": [1.64, 1.64, 1.64, 1.65]}, "by_charge": {"+1": {"nearest_atoms_Å": {"O": [1.8, 1.8, 1.8, 1.83]}, "guest_off_its_site_Å": 0.05, "largest_move_of_a_host_atom_Å": 0.18, "the_cell's_moment_μB": 3, "moment_on_the_guest_μB": 2.1, "highest_filled_orbital": {"eV": -0.25, "percent_on_the_guest": 1}, "lowest_empty_orbital": {"eV": 3.33, "percent_on_the_guest": 67}}, "0": {"nearest_atoms_Å": {"O": [1.87, 1.87, 1.88, 1.9]}, "guest_off_its_site_Å": 0.11, "largest_move_of_a_host_atom_Å": 0.29, "the_cell's_moment_μB": 2, "moment_on_the_guest_μB": 1.71, "highest_filled_orbital": {"eV": 1.42, "percent_on_the_guest": 59}, "lowest_empty_orbital": {"eV": 5.99, "percent_on_the_guest": 79}}, "-1": {"nearest_atoms_Å": {"O": [1.92, 1.95, 1.95, 1.96]}, "guest_off_its_site_Å": 0.02, "largest_move_of_a_host_atom_Å": 0.32, "the_cell's_moment_μB": 1, "moment_on_the_guest_μB": 0.93, "highest_filled_orbital": {"eV": 4.7, "percent_on_the_guest": 82}, "lowest_empty_orbital": {"eV": 8.88, "percent_on_the_guest": 73}}, "-2": {"nearest_atoms_Å": {"O": [1.83, 1.85, 2.16, 2.16], "Be": [2.14]}, "guest_off_its_site_Å": 0.44, "largest_move_of_a_host_atom_Å": 0.43, "the_cell's_moment_μB": 0, "highest_filled_orbital": {"eV": 5.62, "percent_on_the_guest": 67}, "lowest_empty_orbital": {"eV": 10.18, "percent_on_the_guest": 5}}}}, "DD-RSH-CAM": {"moments_and_shares": "Hirshfeld's and Voronoi's, in our DFT code", "nearest_atoms_of_the_replaced_atom_Å": {"O": [1.64, 1.64, 1.64, 1.65]}, "by_charge": {"+2": {"nearest_atoms_Å": {"O": [1.79, 1.8, 1.8, 1.8]}, "guest_off_its_site_Å": 0.01, "largest_move_of_a_host_atom_Å": 0.57, "the_cell's_moment_μB": 2, "moment_on_the_guest_μB": 2.4, "highest_filled_orbital": {"eV": -0.29, "percent_on_the_guest": 0}, "lowest_empty_orbital": {"eV": 4.43, "percent_on_the_guest": 2}}, "+1": {"nearest_atoms_Å": {"O": [1.79, 1.79, 1.79, 1.81]}, "guest_off_its_site_Å": 0.05, "largest_move_of_a_host_atom_Å": 0.17, "the_cell's_moment_μB": 3, "moment_on_the_guest_μB": 2.4, "highest_filled_orbital": {"eV": -0.29, "percent_on_the_guest": 0}, "lowest_empty_orbital": {"eV": 6.8, "percent_on_the_guest": 74}}, "0": {"nearest_atoms_Å": {"O": [1.88, 1.88, 1.88, 1.91]}, "guest_off_its_site_Å": 0.09, "largest_move_of_a_host_atom_Å": 0.29, "the_cell's_moment_μB": 2, "moment_on_the_guest_μB": 1.83, "highest_filled_orbital": {"eV": 0.6, "percent_on_the_guest": 37}, "lowest_empty_orbital": {"eV": 10.54, "percent_on_the_guest": 70}}, "-1": {"nearest_atoms_Å": {"O": [1.93, 1.96, 1.96, 1.97]}, "guest_off_its_site_Å": 0.01, "largest_move_of_a_host_atom_Å": 0.33, "the_cell's_moment_μB": 1, "moment_on_the_guest_μB": 0.96, "highest_filled_orbital": {"eV": 4.58, "percent_on_the_guest": 82}, "lowest_empty_orbital": {"eV": 12.13, "percent_on_the_guest": 7}}, "-2": {"nearest_atoms_Å": {"O": [1.87, 1.89, 2.13, 2.13], "Be": [2.14, 2.33, 2.33]}, "guest_off_its_site_Å": 0.4, "largest_move_of_a_host_atom_Å": 0.46, "the_cell's_moment_μB": 0, "moment_on_the_guest_μB": 0.61, "highest_filled_orbital": {"eV": 7.46, "percent_on_the_guest": 36}, "lowest_empty_orbital": {"eV": 12.2, "percent_on_the_guest": 7}}}}}, "structure": {"host": {"relaxed_in": "r²SCAN", "relaxed_by": "our DFT code", "cell": {"a": 2.691, "c": 4.371}, "sites": [["Be", "2b", "1/3", "2/3", 0], ["O", "2b", "1/3", "2/3", 0.3777]], "starting_structure": "a measured one from the Crystallography Open Database"}, "defect_in_r²SCAN": {"supercell_vectors_Å": [[6.727, 6.991, 0.0], [-2.691, 9.321, 0.0], [4.036, 2.33, 8.741]], "the_16_nearest_atoms_from_the_guest_by_charge_Å": {"+2": [["O", -1.54, -0.89, -0.27], ["O", 1.54, -0.88, -0.26], ["O", 0.01, 1.78, -0.27], ["O", 0.01, 0.01, 1.86], ["O", 0.01, 0.0, -1.94], ["Be", -1.45, -0.83, -1.94], ["Be", 0.01, 1.68, -1.93], ["Be", 1.46, -0.84, -1.93], ["Be", -1.37, -2.43, 0.31], ["Be", -2.79, 0.03, 0.32], ["Be", -1.41, 2.41, 0.32], ["Be", 1.38, -2.43, 0.32], ["Be", 1.43, 2.41, 0.31], ["Be", 2.8, 0.01, 0.31], ["Be", -1.38, -0.79, 2.45], ["Be", 1.39, -0.81, 2.45]], "+1": [["O", -1.49, -0.86, -0.53], ["O", 0.01, 1.72, -0.53], ["O", 1.49, -0.86, -0.54], ["O", 0.0, 0.0, 1.82], ["O", 0.0, 0.0, -2.61], ["Be", -1.39, -0.8, -2.2], ["Be", 0.01, 1.61, -2.2], ["Be", 1.39, -0.8, -2.2], ["Be", -2.76, 0.01, 0.07], ["Be", -1.38, 2.4, 0.07], ["Be", 1.4, 2.39, 0.07], ["Be", 1.38, -2.4, 0.06], ["Be", -1.38, -2.4, 0.07], ["Be", 2.77, 0.0, 0.07], ["Be", -1.38, -0.8, 2.29], ["Be", 0.0, 1.6, 2.29]], "0": [["O", 1.59, -0.83, -0.51], ["O", -1.6, -0.82, -0.5], ["O", 0.0, 1.83, -0.49], ["O", -0.01, 0.07, 1.91], ["O", 0.0, 0.06, -2.55], ["Be", -1.42, -0.74, -2.12], ["Be", 1.41, -0.74, -2.12], ["Be", 0.0, 1.68, -2.1], ["Be", 1.39, -2.31, 0.1], ["Be", -1.42, -2.3, 0.1], ["Be", 2.76, 0.06, 0.1], ["Be", -2.77, 0.07, 0.1], ["Be", 1.35, -0.71, 2.32], ["Be", -1.37, -0.71, 2.32], ["Be", 1.36, 2.44, 0.1], ["Be", -1.36, 2.45, 0.1]], "-1": [["O", -0.02, 0.0, 1.93], ["O", 1.59, -0.93, -0.62], ["O", -0.03, 1.85, -0.61], ["O", -1.62, -0.92, -0.61], ["O", -0.02, 0.0, -2.66], ["Be", 2.69, -0.02, 0.01], ["Be", 1.32, 2.35, 0.01], ["Be", 1.37, -0.81, -2.18], ["Be", 1.34, -2.34, 0.01], ["Be", -0.02, 1.61, -2.17], ["Be", -1.41, -0.8, -2.17], ["Be", 1.32, -0.78, 2.24], ["Be", -1.4, -2.34, 0.01], ["Be", -0.03, 1.56, 2.24], ["Be", -1.36, 2.36, 0.01], ["Be", -1.37, -0.78, 2.23]], "-2": [["O", 1.34, -0.77, -1.01], ["O", -0.41, 0.24, 1.8], ["O", -0.33, 1.94, -0.83], ["O", -1.85, -0.69, -0.84], ["Be", 0.98, -0.57, 1.84], ["Be", 0.99, -2.08, -0.21], ["Be", 2.3, 0.18, -0.21], ["Be", 1.01, 2.46, -0.22], ["Be", -1.63, -2.1, -0.22], ["Be", -1.69, -0.6, 2.02], ["Be", -0.33, 1.76, 2.02], ["Be", 1.07, -0.62, -2.5], ["O", 1.06, -2.2, 1.47], ["O", 2.44, 0.18, 1.47], ["Be", -0.31, 1.74, -2.38], ["Be", -1.66, -0.6, -2.39]]}}}, "notes": {"on all the methods": ["Charges from +2 to −2 were calculated, in a supercell of 104 atoms whose images lie 9.7 Å apart. There, at one mean-value k-point, away from Γ, VASP relaxed 64 defect structures with PBEsol, and then, with r²SCAN, the best at each charge that the defect held. A relaxation stops, often at its first step in the second functional, once it is predicted to gain under 4 meV more in the first or 8 meV in the second (16 after its first step), and that gain is counted. One that runs out of steps may have up to 50 meV left. The size correction (after Kumagai and Oba) uses a static permittivity of 6.7 to 7.5 by axis. Of the structures in PBEsol, 28 began from random distortions, at charges of +2, +1, 0, −1 and −2. Where PBEsol left other forms near the best there, the lowest few were relaxed in r²SCAN too. Last, eight in PBEsol began from the best structure of a nearby charge. That stage found no clearly lower state that is counted.", "An electron that might trap itself beside it wasn't sought.", "Only the nearest neighbours are listed, so longer bonds may be left out.", "Every value leaves out spin–orbit coupling, which in r²SCAN hardly changes the host's gap.", "The host was relaxed with its symmetry kept. On a coarser k-mesh that both codes took, VASP's gap with the supercell's PAW files differs from our DFT code's in HSE06 by +0.000 eV (+0.0%), and in DD-RSH-CAM by −0.006 eV (−0.1%).", "DD-RSH-CAM's share of exact exchange comes from the electronic permittivity in r²SCAN, and wasn't made self-consistent. Fitted to the screening in the random-phase approximation on r²SCAN's bands, its inverse range is 1.55 Å⁻¹.", "The search can still miss a lower structure. In 91 settled defects of a random sample, twelve further random starting structures at each charge that they held lowered the least energy at some Fermi level by over 0.1 eV in 11, in r²SCAN's first supercell. The median of those falls was 0.4 eV (17% of the gap), and the largest 1.9 eV. Counting unstable charges too, 27 of 424 states fell by over 0.1 eV. This record's values include no such further random structures.", "To scale any error here, 0.1 eV is 1% of this crystal's gap in HSE06. The tests and other runs of ours that the methods' notes cite mostly used earlier builds of the programs."], "on r²SCAN": ["Aligned by the mean electrostatic potential, HSE06's valence-band top lies 0.89 eV below r²SCAN's, and its conduction-band bottom 0.10 eV above r²SCAN's, whose gap is 8.57 eV with the supercell's settings. Unless it is said below, a deep level stays put while those edges move, so its depth changes by that edge's shift.", "With r²SCAN, VASP also relaxed the states that are stable or nearly so in a larger supercell, of 224 atoms whose images lie 12.5 Å apart, and corrected them likewise. That changed their energies by −0.10 eV at +2, −0.04 eV at +1, −0.05 eV at 0, −0.09 eV at −1 and −0.16 eV at −2. The results include those changes, while the structures and the relaxation that follows a capture are the first cell's. Any other charge takes the change of the nearest one that was repeated. Counting from the valence-band top, the first cell alone gave (+2/+1) at 0.28 eV; (+1/0) at 2.46 eV; (0/−1) at 5.77 eV; (−1/−2) at 7.89 eV.", "At a charge of 0, with two unpaired electrons and 85% of the atoms' spin on one Ni, it has 4 O at 1.87 to 1.91 Å, where Be had 4 O at 1.64 Å. At a charge of −1, with one unpaired electron and 92% of the atoms' spin on one Ni, it has 4 O at 1.93 to 1.96 Å, where Be had 4 O at 1.64 Å. At a charge of +1, with three unpaired electrons and 69% of the atoms' spin on one Ni, it has 4 O at 1.80 to 1.83 Å, where Be had 4 O at 1.64 Å. At a charge of +2, with two unpaired electrons and 59% of the atoms' spin on one Ni, it has 5 O at 1.80 to 1.94 Å, where Be had 4 O at 1.64 Å, and lies 0.3 Å off the site. At a charge of −2, it has 4 O at 1.85 to 2.15 Å and 1 Be at 2.16 Å, where Be had 4 O at 1.64 Å, and lies 0.4 Å off the site.", "At a charge of −1 the defect can capture a hole from the valence-band top, which frees 5.73 eV. The atoms then move, by 1.2 amu^½ Å in mass-weighted distance, and give 1.06 eV to phonons, so the emission peaks at 4.67 eV. Of that relaxation, 0.44 eV is the correction for the cell's size, mostly for the ions' polarisation beyond it. The motion and its forces are only those within the cell. By the forces that set off that motion, the phonons' mean energy is 106 meV, and so the Huang–Rhys factor is 10.0. That makes the band 0.79 eV wide at half its height in the cold, and 0.80 eV at 300 K. The two states' parabolas cross 5.1 eV up, which is the classical barrier to capture without light. Any error in HSE06's gap passes into these energies. Stiff modes rule the phonons' mean energy, so the Huang–Rhys factor is a lower bound. This isn't the light of a transition within Ni's own d or f shells, which wasn't calculated. The hole is taken from its band's edge, though by this method it first traps itself in this crystal, by 0.62 eV, which would lower the zero-phonon line by as much. In our tests of an earlier version of this method in GaN, emission peaks were 0.15 to 0.9 eV too low, or 4 to 26% of its gap.", "Where Ni has a partly filled d or f shell, its levels are less sure, since r²SCAN misplaces such a shell.", "O₂ is taken as no richer than at 1000 K and 1 bar, and all else is at 0 K. With the Fermi level less than 0.59 eV above the valence-band top, or less than 1.98 eV below the conduction-band bottom, its energy is below zero, so it would form until it had pushed the Fermi level back.", "The level (+2/+1) lies inside r²SCAN's own valence band, and would leave the gap if it moved with that edge to HSE06's. By this method, the last hole at a charge of +2 is bound hardly more deeply, if at all, than one that traps itself in the perfect crystal, which gains 0.62 eV with its self-interaction avoided. So it may belong or pass to the host, and that charge may not be stable. HSE06 often makes so wide a gap too narrow, by a few tenths of an eV or, in the widest, by over 2 eV, so levels may lie further from one edge or both than is given, and one just inside the true gap may be missed. The edges' error also passes into the formation energies of charged states, and of those with a shallow or localised carrier.", "The chemical potentials rest on energies at 0 K in r²SCAN, by our DFT code, of the elements, the host and any competing phases, each relaxed within its symmetry and searched for lower magnetic states in small cells. Those phases were picked from lists of known and predicted crystals by earlier calculations and learned potentials' estimates, so one may have been missed. Unmeasured cells that seem to be only the host with a little of the guest weren't counted.", "The formation energy depends only on the difference between the two chemical potentials, and other pairs may give the same."], "on HSE06": ["Our DFT code then relaxed the perfect cell and seven of the defect's structures in HSE06, on the same lattice. The perfect cell's atoms hardly moved. The valence-band top and the gap of 9.56 eV are HSE06's by our DFT code for the crystal's own cell, whose atoms were relaxed likewise, but on a k-mesh and with its symmetry kept. That hardly changed the gap.", "At each structure's end our DFT code searched for a lower electronic state, with the net spin free. The atoms were held in that search, so it can miss a state that is lower only once they have moved. For the states that count it found none more than 0.03 eV lower.", "At a charge of +2 the defect was also relaxed from the structure and spin that it has in DD-RSH-CAM, which gave no clearly lower state that it holds tightly. At a charge of −2 the defect was also relaxed from the structure and spin that it has in DD-RSH-CAM, which gave no clearly lower state that it holds tightly.", "With r²SCAN, VASP also relaxed the states that are stable or nearly so in a larger supercell, of 224 atoms whose images lie 12.5 Å apart, and corrected them likewise. That changed their energies by −0.10 eV at +2, −0.04 eV at +1, −0.05 eV at 0, −0.09 eV at −1 and −0.16 eV at −2. HSE06 wasn't run in that cell, and its energies at those charges are given the same changes. Any other charge takes the change of the nearest one that was repeated.", "As the Fermi level rises through the gap, the defect's charge goes from +1 to 0, then −1, then −2. (+1/0) lies 1.99 eV above the valence-band top and 7.57 eV below the conduction-band bottom. (0/−1) lies 5.63 eV above the valence-band top and 3.93 eV below the conduction-band bottom. (−1/−2) lies 8.23 eV above the valence-band top and 1.34 eV below the conduction-band bottom.", "Counting from the valence-band top, the study from r²SCAN's energies, in the same gap, has (+2/+1) at 0.34 eV; (+1/0) at 2.45 eV; (0/−1) at 5.73 eV; (−1/−2) at 7.82 eV.", "At a charge of 0, with two unpaired electrons and 86% of the atoms' spin on one Ni, it has 4 O at 1.87 to 1.90 Å, where Be had 4 O at 1.64 Å. At a charge of +1, with three unpaired electrons and 70% of the atoms' spin on one Ni, it has 4 O at 1.81 Å, where Be had 4 O at 1.64 Å. At a charge of −1, with one unpaired electron and 91% of the atoms' spin on one Ni, it has 4 O at 1.92 to 1.96 Å, where Be had 4 O at 1.64 Å. At a charge of −2, it has 4 O at 1.83 to 2.16 Å and 1 Be at 2.14 Å, where Be had 4 O at 1.64 Å, and lies 0.4 Å off the site.", "The defect's own relaxation in HSE06 gained 0.02 eV at +2, 0.00 eV at +1, 0.01 eV at 0, 0.01 eV at −1 and 0.02 eV at −2.", "At a charge of −1 the defect can capture a hole from the valence-band top, which frees 5.63 eV. The atoms then move, by 1.1 amu^½ Å in mass-weighted distance, and give 1.03 eV to phonons, so the emission peaks at 4.60 eV. Of that relaxation, 0.45 eV is the correction for the cell's size, mostly for the ions' polarisation beyond it. The motion and its forces are only those within the cell. By the forces that set off that motion, the phonons' mean energy is 111 meV, and so the Huang–Rhys factor is 9.3. That makes the band 0.80 eV wide at half its height in the cold, and 0.81 eV at 300 K. The two states' parabolas cross 5.1 eV up, which is the classical barrier to capture without light. Any error in HSE06's gap passes into these energies. Stiff modes rule the phonons' mean energy, so the Huang–Rhys factor is a lower bound. This isn't the light of a transition within Ni's own d or f shells, which wasn't calculated. This hybrid's light, as it's calculated here, wasn't checked against measurement.", "Where Ni has a partly filled d or f shell, its levels are less sure, since its starting structures and spins come from semilocal functionals, and a hybrid too can misplace such a shell.", "HSE06 often makes so wide a gap too narrow, by a few tenths of an eV or, in the widest, by over 2 eV, so levels may lie further from one edge or both than is given, and one just inside the true gap may be missed."], "on DD-RSH-CAM": ["Our DFT code then relaxed the perfect cell and seven of the defect's structures in DD-RSH-CAM, on the same lattice. The perfect cell's atoms hardly moved. The valence-band top and the gap of 11.66 eV are DD-RSH-CAM's by our DFT code for the crystal's own cell, whose atoms were relaxed likewise, but on a k-mesh and with its symmetry kept. That narrowed the gap by 0.01 eV. DD-RSH-CAM's share of exact exchange falls from 100% at short range to 34% at long range, which is the inverse of the crystal's electronic permittivity, and is half way between at 0.3 Å.", "At each structure's end our DFT code searched for a lower electronic state, with the net spin free. The atoms were held in that search, so it can miss a state that is lower only once they have moved. At a charge of −2 the state that counts is that search's, with opposed moments and no net spin, and lies 0.29 eV below the state with no net spin from which the search began, which is part of its gain on relaxing.", "At a charge of +2 the defect was also relaxed from the structure and spin that it has in HSE06, which gave no clearly lower state that it holds tightly. At a charge of −2 the defect was also relaxed from the structure and spin that it has in HSE06, which gave no clearly lower state that it holds tightly.", "With r²SCAN, VASP also relaxed the states that are stable or nearly so in a larger supercell, of 224 atoms whose images lie 12.5 Å apart, and corrected them likewise. That changed their energies by −0.10 eV at +2, −0.04 eV at +1, −0.05 eV at 0, −0.09 eV at −1 and −0.16 eV at −2. DD-RSH-CAM wasn't run in that cell, and its energies at those charges are given the same changes. Any other charge takes the change of the nearest one that was repeated.", "As the Fermi level rises through the gap, the defect's charge goes from +2 to +1, then 0, then −1, then −2. (+2/+1) lies 0.80 eV above the valence-band top and 10.87 eV below the conduction-band bottom. (+1/0) lies 3.07 eV above the valence-band top and 8.59 eV below the conduction-band bottom. (0/−1) lies 8.22 eV above the valence-band top and 3.44 eV below the conduction-band bottom. (−1/−2) lies 10.84 eV above the valence-band top and 0.82 eV below the conduction-band bottom.", "Counting from the valence-band top, the study from r²SCAN's energies, in HSE06's gap of 9.6 eV, has (+2/+1) at 0.34 eV; (+1/0) at 2.45 eV; (0/−1) at 5.73 eV; (−1/−2) at 7.82 eV. That puts (+2/+1) 9.22 eV, (+1/0) 7.11 eV, (0/−1) 3.84 eV and (−1/−2) 1.75 eV below HSE06's conduction-band bottom.", "At a charge of 0, with two unpaired electrons and 91% of the atoms' spin on one Ni, it has 4 O at 1.88 to 1.91 Å, where Be had 4 O at 1.64 Å. At a charge of +1, with three unpaired electrons and 80% of the atoms' spin on one Ni, it has 4 O at 1.80 Å, where Be had 4 O at 1.64 Å. At a charge of −1, with one unpaired electron and 94% of the atoms' spin on one Ni, it has 4 O at 1.93 to 1.97 Å, where Be had 4 O at 1.64 Å. At a charge of +2, with two unpaired electrons and 64% of the atoms' spin on one Ni, it has 4 O at 1.80 Å, where Be had 4 O at 1.64 Å. At a charge of −2, it has 4 O at 1.87 to 2.13 Å and 1 Be at 2.14 Å, where Be had 4 O at 1.64 Å, and lies 0.4 Å off the site.", "The defect's own relaxation in DD-RSH-CAM gained 0.89 eV at +2, 0.01 eV at +1, 0.02 eV at 0, 0.02 eV at −1 and 0.37 eV at −2.", "At a charge of −1 the defect can capture a hole from the valence-band top, which frees 8.22 eV. The atoms then move, by 1.1 amu^½ Å in mass-weighted distance, and give 1.11 eV to phonons, so the emission peaks at 7.11 eV. Of that relaxation, 0.46 eV is the correction for the cell's size, mostly for the ions' polarisation beyond it. The motion and its forces are only those within the cell. By the forces that set off that motion, the phonons' mean energy is 112 meV, and so the Huang–Rhys factor is 9.9. That makes the band 0.83 eV wide at half its height in the cold, and 0.84 eV at 300 K. The two states' parabolas cross 11.4 eV up, which is the classical barrier to capture without light. Any error in DD-RSH-CAM's gap passes into these energies. Stiff modes rule the phonons' mean energy, so the Huang–Rhys factor is a lower bound. This isn't the light of a transition within Ni's own d or f shells, which wasn't calculated. This hybrid's light, as it's calculated here, wasn't checked against measurement.", "Where Ni has a partly filled d or f shell, its levels are less sure, since its starting structures and spins come from semilocal functionals, and a hybrid too can misplace such a shell.", "In the study in r²SCAN, the last hole at a charge of +2 is bound hardly more deeply, if at all, than one that traps itself in the perfect crystal, which gains 0.62 eV with its self-interaction avoided. So it may belong or pass to the host, and that charge may not be stable. In our tests on oxides of Zn, Cd or main-group metals, DD-RSH-CAM's gap was usually wider than the measured one, in nine of them by 0.7 eV on average. So this gap may be too wide, and levels may lie nearer one edge or both than is given.", "The search can miss holes that are trapped on separate anions, and the hybrid was given a further start for them only where its notes say so, on one choice of atoms. So a state with several holes may lie lower than any here, by some tenths of an eV or more, which would move or add levels on the valence band's side."]}, "run_times": ["HSE06 single point, with a search for lower states, in our DFT code, 2 runs (104 atoms): 123 to 1,842 s each on 8 vCPUs (AMD EPYC, Intel Xeon).", "HSE06 relaxation, with a search for lower states, in our DFT code, 8 runs (104 atoms): 61 to 2,622 s each on 8 vCPUs (AMD EPYC, Intel Xeon).", "HSE06 band edges of the host in our DFT code, 2 runs (4 atoms): 5 to 6 s each on 16 vCPUs (AMD EPYC).", "HSE06 relaxation of the host's own cell in our DFT code (4 atoms): 7 s on 8 vCPUs (AMD EPYC).", "DD-RSH-CAM single point, with a search for lower states, in our DFT code, 2 runs (104 atoms): 230 to 1,511 s each on 8 vCPUs (AMD EPYC).", "DD-RSH-CAM relaxation, with a search for lower states, in our DFT code, 8 runs (104 atoms): 119 to 5,612 s each on 8 vCPUs (AMD EPYC, Intel Xeon).", "DD-RSH-CAM band edges of the host in our DFT code (4 atoms): 6 s on 16 vCPUs (AMD EPYC).", "DD-RSH-CAM relaxation of the host's own cell in our DFT code (4 atoms): 14 s on 8 vCPUs (AMD EPYC).", "DD-RSH-CAM band edges of the host in our DFT code (4 atoms): 28 s on 8 vCPUs (Intel Xeon).", "HSE06 single point of a reference in our DFT code, 2 runs (1 to 2 atoms): 10 to 104 s each on 8 vCPUs (AMD EPYC).", "r²SCAN single point, with a search for lower states, in our DFT code, 6 runs (104 atoms): 68 to 267 s each on 8 vCPUs (AMD EPYC, Intel Xeon).", "r²SCAN single point of a reference in our DFT code, 2 runs (1 to 2 atoms): 3 to 5 s each on 8 vCPUs (AMD EPYC).", "G₀W₀ of the host in our DFT code (4 atoms): 12 s on 16 vCPUs (Intel Xeon).", "G₀W₀ of a doped supercell in our DFT code (104 atoms): 30 s on 16 vCPUs (AMD EPYC)."]}